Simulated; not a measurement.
{"formula": "Sr2Sb", "space_group": "I4/mmm", "property": "vacancy", "of": {"defect": "Sr vacancy", "site": ["Sr", "4c", 0, 0.5, 0], "charge": 0}, "method": {"name": "r²SCAN+rVV10 supercell, relaxed in a fixed cell", "program": "dft", "known_error": "In 25 pure metals the vacancy's energy was 0.3 eV from the measured one on average and up to 1.1 eV off; no alloy or metallic compound was checked, and of magnetic compounds only two oxides, whose O vacancies were 0.3 and 0.9 eV too high."}, "notes": ["It is in a supercell of 48 atoms that repeats every 10.0 Å.", "Its cell was run without spin, so no moment was looked for.", "An element's sites are numbered in the order in which the structure lists them.", "The values leave out spin–orbit coupling."], "caution": "Some of these results are doubtful; see the notes after them.", "values": {"formation_energy_with_its_atom_put_in_its_element_eV": 0.6, "the_same_with_no_atom_moved_eV": 1.23, "element_as": "fcc Sr (space group Fm-3m, ferromagnetic in r²SCAN+rVV10, unlike the real metal; the moments lower that metal by about 8 meV per Sr atom)", "change_of_net_moment_muB": null}, "structure": {"cell": {"a": 5.008, "c": 17.744}, "sites": [["Sr", "4c", 0, 0.5, 0], ["Sr", "4e", 0, 0, 0.1779], ["Sb", "4e", 0, 0, 0.3652]], "relaxed_in": "r²SCAN+rVV10", "starting_structure": "a calculated one from the Materials Project"}, "ground_state": {"method": "r²SCAN+rVV10", "program": "dft", "energy_above_hull_meV_per_atom": 30, "magnetic_order": "none"}, "notes_on_the_results": {"notes": ["Of the sites that DFT relaxed, the cheapest is Sr1.", "Relaxing moves the nearest atoms: 4 Sb by 0.11 Å outwards; 8 Sr by 0.06 to 0.33 Å inwards.", "A learned potential (PET-OMat) gave DFT its first guess, and found no other low minimum by pushing the atoms around this vacancy. From the undistorted crystal, DFT reached the same energy. A further site was relaxed only with that potential, which puts Sr2 higher, though it can misrank them.", "The crystal lies above a mixture that has elemental Sr, so Sr's chemical potential in it may be above the element's, which would raise the energy by as much."]}, "run_times": {"this_property": ["The learned potential PET-OMat, relaxations of a supercell with a vacancy (47 atoms, 2 defect positions): 27 s on 16 vCPUs (AMD EPYC).", "r²SCAN+rVV10 relaxation in a fixed cell, 3 runs (9 k-points): from 23 s (48 atoms, 4 steps) to 27 s (47 atoms, 5 steps) on 16 vCPUs (AMD EPYC), summing to 75 s.", "r²SCAN+rVV10 single point, 2 runs (6 atoms): 7 s (72 k-points) and 18 s (800 k-points) on 4 vCPUs (AMD EPYC).", "r²SCAN+rVV10 single point, 2 runs (47 atoms): 18 s (9 k-points) and 77 s (100 k-points) on 16 vCPUs (AMD EPYC).", "Together these used 54 vCPU-minutes.", "Its runs, timed or not, include those on the perfect crystal, but not any shared ones behind its element's energy."]}}